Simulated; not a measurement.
{"formula": "Sr3W2O9", "space_group": "C2/c", "property": "point defect", "of": {"defect": "interstitial Sr"}, "method": {"name": "r²SCAN supercell at one k-point, searched from several starting structures in PBEsol, corrected for its size, and set against HSE06's band edges", "program": "VASP 6.6.1, with our DFT code for the band edges and the permittivity, and pydefect 0.10.1 for the correction", "known_error": "This sort of defect wasn't checked systematically, but donors' levels deeper than 0.1 eV were 0.4 eV from measured ones on average, and anion vacancies' 0.6 eV; formation energies were 0.5 eV off for Schottky and Frenkel pairs, nearly all in halides, and a like calculation of neutral oxygen vacancies was 0.8 eV off."}, "notes": ["Charges from +2 to 0 were calculated, in a supercell of 84 atoms whose images lie 9.7 Å apart. There, at one mean-value k-point, away from Γ, VASP relaxed seven defect structures with PBEsol, and then, with r²SCAN, the best at each charge that the defect held. A relaxation stops, often at its first step in the second functional, once it is predicted to gain under 4 meV more in the first or 8 meV in the second, and that gain is counted. One that runs out of steps may have up to 50 meV left. The size correction (after Kumagai and Oba) uses a static permittivity of 20 to 72 by axis.", "O₂ is taken as no richer than at 1000 K and 1 bar, and all else is at 0 K.", "The remaining notes are on the crystal's structure and ground state.", "The measured crystal that matches it was made under high pressure, and may be only metastable at normal pressure.", "In a wide-gap oxide of Ti, V, Nb, Ta, Mo or W, the gap in r²SCAN is typically 0 to 15% below the measured edge of absorption, by our tests."], "caution": "Some of these results are doubtful; see the notes after them.", "values": {"host_band_gap_eV": 4.3, "stable_charges": [2, 1, 0], "further_charges_may_be_stable": true, "transition_levels": [{"charges": "+2/+1", "above_valence_band_eV": 3.61, "below_conduction_band_eV": 0.69, "kind": "electron localised at the defect"}, {"charges": "+1/0", "above_valence_band_eV": null, "below_conduction_band_eV": null}], "formation_energy_with_fermi_level_at_valence_band_top_eV": {"+2": 0.18, "+1": 3.79, "0": 7.55}, "formation_energy_with_fermi_level_in_mid_gap_eV": 4.48, "growth_for_these_energies": {"favours_the_defect": "most", "chemical_potentials_from_elements_at_0_K_eV": {"Sr": -2.73}, "in_equilibrium_with": ["the phases into which the crystal would decompose, in its place", "elemental W", "solid Sr₇W₄O₁₉ from the Materials Project"]}, "opposite_growth": {"chemical_potentials_from_elements_at_0_K_eV": {"Sr": -5.29}, "in_equilibrium_with": ["the phases into which the crystal would decompose, in its place", "O₂ gas at 1000 K and 1 bar", "solid SrWO₄ from the Materials Project"], "adds_to_formation_energy_eV": 2.55}, "unpaired_electrons": {"+2": 0, "+1": 1, "0": 0}, "capture_of_a_carrier": {"charge_before": 1, "captures": "hole", "zero_phonon_line_eV": 3.61, "relaxation_energy_eV": 0.78, "mean_phonon_energy_meV": 78, "huang_rhys_factor": null, "classical_barrier_to_nonradiative_capture_eV": 2.54, "emission_peak_if_radiative_eV": 2.83, "emission_width_at_300_K_eV": 0.61}}, "structure": {"cell": {"a": 9.666, "b": 5.585, "c": 13.778, "beta": 103.15}, "sites": [["Sr", "4e", 0, 0.2405, 0.25], ["Sr", "8f", 0.1036, 0.2517, 0.5629], ["W", "8f", 0.1988, 0.259, 0.844], ["O", "4e", 0, 0.7472, 0.25], ["O", "8f", 0.1163, 0.2061, 0.0906], ["O", "8f", 0.1202, 0.4829, 0.9124], ["O", "8f", 0.158, 0.0075, 0.4061], ["O", "8f", 0.2441, 0.4295, 0.2614]], "relaxed_in": "r²SCAN", "starting_structure": "a measured one from the Crystallography Open Database"}, "ground_state": {"method": "r²SCAN", "program": "our DFT code", "energy_above_hull_meV_per_atom": 17, "magnetic_order": "none"}, "notes_on_the_results": {"notes": ["Aligned by the mean electrostatic potential, HSE06's valence-band top lies 0.73 eV below r²SCAN's, and its conduction-band bottom 0.36 eV above r²SCAN's, whose gap is 3.20 eV with the supercell's settings. These values leave out spin–orbit coupling, which narrows the ground state's gap by 0.07 eV. Unless it is said below, a deep level stays put while those edges move, so its depth changes by that edge's shift.", "At the level (+2/+1) the electron is localised on a single W (one with 6 O neighbours). Its energy is taken from the orbital that it fills, in the distorted cell with that orbital empty, since r²SCAN would spread it out, and moves with the conduction-band bottom from r²SCAN to HSE06. The level (+1/0) isn't settled, since if the localised electron comes out too deep, it comes out too near the conduction band. The crossing (+2/0) doesn't depend on that, and lies 3.68 eV above the valence-band top.", "At a charge of +2, it has 4 O at 2.21 to 2.65 Å and 1 Sr at 2.53 Å, and one Sr atom has moved 1.3 Å away from it. At a charge of 0, it has 6 O at 2.31 Å and 2 W at 2.56 Å. At a charge of +1 the defect has the localised electron. 57% of its orbital is on one W, with 10% on another W and 8% on one O nearby. The first W's 6 bonds to O, of 1.81 to 2.14 Å, change by between −0.01 and +0.11 Å.", "These energies put the crystal 17 meV per atom above its competing phases of other formulas, which is within the functional's error, so it is taken as level with them, which narrows the chemical potentials' range or fixes them. From its element at 0 K, whatever else that would form, it costs 2.73 eV less.", "At a charge of +1 the defect can capture a hole from the valence-band top, which frees 3.61 eV. The atoms then move, by 3.6 amu^½ Å in mass-weighted distance, and give 0.78 eV to phonons, so the emission peaks at 2.83 eV. Of that relaxation, 0.31 eV is the correction for the cell's size, mostly for the ions' polarisation beyond it. The motion and its forces are only those within the cell. By the forces that set off that motion, the phonons' mean energy is 78 meV, and so the Huang–Rhys factor is 10. That makes the band 0.58 eV wide at half its height in the cold, and 0.61 eV at 300 K. The two states' parabolas cross 2.5 eV up, which is the classical barrier to capture without light. Any error in HSE06's gap passes into these energies. Stiff modes rule the phonons' mean energy, and far softer ones the atoms' motion, so that Huang–Rhys factor can't be trusted. The hole is taken from its band's edge, though by this method it first traps itself in this crystal, by 0.78 eV, which would lower the zero-phonon line by as much. In our tests in GaN, this method's emission peaks were 0.15 to 0.9 eV too low.", "No run was made at a negative charge, since the search stops where PBEsol shows no level of the defect's own for more electrons, so such a state isn't ruled out.", "By this method an electron also traps itself in the perfect crystal, by 0.38 eV, so no more than the rest of its depth binds it to the defect.", "These numbers aren't settled, and are only for information. Counted from the valence-band top, the runs put the level (+1/0) at 3.76 eV.", "The charge +1 is stable by only 0.07 eV, which is within this method's error, so it may not be stable at all. Only its likeliest places were calculated, so a lower one may have been missed. Only the nearest neighbours are listed, so longer bonds may be left out. In such a compound of W, HSE06's gap may be too wide as well as too narrow, and the levels' depths err with it. The edges' error also passes into the formation energies of charged states, and of those with a shallow or localised carrier."]}, "run_times": {"this_property": ["Our DFT code, r²SCAN single point (28 atoms, 30 k-points): 15 s on 4 vCPUs (Intel Xeon 6975P-C).", "Our DFT code, HSE06 single point with band energies (28 atoms, 15 k-points, bands at 5 k-points): 2.0 min on 16 vCPUs (AMD EPYC).", "Our DFT code, r²SCAN single point with band energies (28 atoms, 54 k-points, bands at 4 k-points): 16 s on 4 vCPUs (AMD EPYC 9R45).", "Our DFT code, r²SCAN DFPT Γ-point phonons, permittivity and Born charges with their ground state (28 atoms, 30 k-points, further k-points of its own for the field's response): 6 s on one H100 GPU.", "Our DFT code, r²SCAN DFPT Γ-point phonons with their ground state (28 atoms, 120 k-points): 3.7 min on 16 vCPUs (Intel Xeon).", "pydefect, finite-size charge corrections, 15 runs: 2 to 11 s each on 4 vCPUs (AMD EPYC), summing to 75 s.", "Its runs, timed or not, include those on the perfect crystal, and any on an element, but not those behind its hull of competing phases."]}}